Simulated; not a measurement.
{"formula": "K2LiRh3F12", "space_group": "R-3m", "property": "effective masses", "method": {"name": "r²SCAN without spin–orbit coupling or phonons, as the bare bands' conductivity masses, averaged over each edge's carriers at 300 K", "program": "The DFT code and BoltzTraP2 26.3.1"}, "notes": ["A carrier's mass is the harmonic mean over directions.", "The distance to the next band is the least at one k-point, among the states within 0.1 eV of the edge.", "Values are capped at 50 mₑ. A heavier mass is only rough, and the interpolation's noise can make it far too light.", "Coordinates of k are in the reciprocal axes of the conventional cell.", "The remaining notes are on the crystal's structure and ground state.", "In our tests on compounds of Rh, Ir, Pd, Pt or Au with oxygen or a halogen, the gap in r²SCAN was typically 30 to 50% narrower than HSE06's, which may itself be too wide."], "caution": "Some of these results are doubtful; see the notes after them.", "structure": {"cell": {"a": 7.177, "c": 17.887}, "sites": [["K", "6c", 0, 0, 0.3493], ["Li", "3a", 0, 0, 0], ["Rh", "9d", 0.5, 0, 0.5], ["F", "18h", 0.1376, 0.8624, 0.1948], ["F", "18h", 0.1366, 0.8634, 0.9408]], "relaxed_in": "r²SCAN", "starting_structure": "a calculated one from the Alexandria database"}, "values": {"electron_mass_mₑ": 9.0, "electron_masses_by_direction_mₑ": {"in the ab plane": 6.0, "along c": "over 50"}, "electron_density_of_states_mass_mₑ": 21, "effective_density_of_conduction_states_at_300_K_per_cm3": 2.4e+21, "conduction_bottom_at": "zone-boundary point k = (0, 0, 1.5)", "distance_to_the_next_conduction_band_eV": 0.0, "hole_mass_mₑ": 9.1, "hole_masses_by_direction_mₑ": {"in the ab plane": 6.7, "along c": 33}, "hole_density_of_states_mass_mₑ": 9.6, "effective_density_of_valence_states_at_300_K_per_cm3": 7.5e+20, "valence_top_at": "zone-boundary point k = (0, 0, 1.5)", "distance_to_the_next_valence_band_eV": 0.01}, "ground_state": {"method": "r²SCAN", "program": "dft", "energy_above_hull_meV_per_atom": 46, "magnetic_order": "none"}, "notes_on_the_results": {"notes": ["Electrons, whose edge lies at the zone-boundary point k = (0, 0, 1.5): 6.03 mₑ in the ab plane and 1400 along c, with a harmonic mean of 9.03. Their density-of-states mass, with all bands and valleys, is 21.2 mₑ. Two bands meet at the edge, to within 5 meV.", "The gap of these bands, 1.75 eV, is well under HSE06's with spin–orbit coupling, 3.50, but HSE06 can overstate the gaps of such compounds, so either may be the nearer."], "on_the_method": {"known_error": "We have no test on bands as narrow as its electrons' and holes', whose masses depend strongly on the functional, and whose real carriers often hop as small polarons."}}, "run_times": {"this_property": ["r²SCAN single point with band energies, 2 runs (18 atoms, 50 k-points): 12 s (bands at 1 k-point) and 17 s (bands at 32 k-points) on 4 vCPUs (Intel Xeon).", "r²SCAN single point with band energies, 3 runs (18 atoms, 50 k-points): from 24 s (bands at 181 k-points) to 40 s (bands at 320 k-points) on 16 vCPUs (Intel Xeon), summing to 91 s.", "BoltzTraP2, band interpolation and Boltzmann transport (18 atoms, 8 bands, 189 irreducible k-points): 5 s on 4 vCPUs (AMD EPYC).", "Together these used 27 vCPU-minutes."]}}